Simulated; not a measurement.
{"formula": "Tm2Re3Si5", "space_group": "P4/mnc", "property": "plasma frequency and Fermi velocity", "method": {"name": "r²SCAN", "program": "Our DFT code and BoltzTraP2 26.3.1", "known_error": "In our tests on 28 metals, its plasma frequencies missed the measured ones by 13% in the median and were mostly too high, most of all in the magnets Fe and FeSn, at 1.7 and 2.6 times the measured."}, "notes": ["BoltzTraP2 interpolated the bands from 100 irreducible k-points. The sums over the Fermi surface are at 300 K, without spin–orbit coupling. The plasma frequency is Drude's, unscreened. All electrons are taken to have one mean free path λ, which isn't calculated. Correlations that make electrons heavier are left out.", "The remaining notes are on the crystal's structure and ground state.", "Tm is calculated as trivalent, with its 4f electrons held in the core, so their moment and levels are left out. Its PAW file is pslibrary's, regenerated with an added f projector that was set by agreement with VASP.", "The ground state's values with spin–orbit coupling are our DFT code's without it, plus the changes that VASP finds in r²SCAN, since our DFT code can't add it with our PAW files that hold 4f electrons in the core."], "structure": {"cell": {"a": 10.919, "c": 5.439}, "sites": [["Tm", "8h", 0.0784, 0.2376, 0], ["Re", "4d", 0, 0.5, 0.25], ["Re", "8h", 0.3531, 0.6241, 0], ["Si", "4e", 0, 0, 0.2411], ["Si", "8g", 0.1724, 0.6724, 0.25], ["Si", "8h", 0.1865, 0.4723, 0]], "relaxed_in": "r²SCAN", "starting_structure": "a calculated one from the Materials Project"}, "values": {"plasma_frequency_eV": 2.07, "rms_fermi_velocity_1e5_m_per_s": 2.7, "resistivity_times_mean_free_path_1e-16_ohm_m2": 34.0, "lowest_plasma_frequency_eV": 1.27, "highest_plasma_frequency_eV": 3.1, "resistivity_times_mean_free_path_along_best_axis_1e-16_ohm_m2": 16.4, "resistivity_times_mean_free_path_along_worst_axis_1e-16_ohm_m2": 73.3}, "ground_state": {"method": "r²SCAN", "program": "our DFT code", "energy_above_hull_meV_per_atom": 0, "magnetic_order_without_4f_moments": "none"}, "notes_on_the_results": {"notes": ["The plasma frequency is 1.27 eV in the ab plane and 3.10 along c, with a root mean square of 2.07. On their own k-mesh, these sums have 0.37 states per eV and atom at the Fermi level.", "The resistivity times λ is 73.3 × 10⁻¹⁶ Ω m² in the ab plane and 16.4 along c, with a harmonic mean of 34.0."]}, "run_times": {"this_property": ["Our DFT code, r²SCAN single point with band energies, 5 runs (40 atoms, 72 k-points): from 20 s (bands at 21 k-points) to 2.1 min (bands at 320 k-points) on 16 vCPUs (AMD EPYC), summing to 5.2 min.", "BoltzTraP2, band interpolation and Boltzmann transport, 3 runs (40 atoms, 12 bands): from 3 s (21 irreducible k-points) to 3 s (100 irreducible k-points) on 4 vCPUs (AMD EPYC), summing to 9 s.", "Together these used 84 vCPU-minutes."]}}